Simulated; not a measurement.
{"formula": "LiAlAs2O7", "space_group": "C2", "property": "spin–orbit splittings at the band edges", "method": {"name": "r²SCAN with spin–orbit coupling", "program": "dft", "known_error": "In our tests on 11 semiconductors with no atom heavier than tellurium, r²SCAN's split-off energies were typically 5% under the measured ones (in Carrier and Wei, arXiv:cond-mat/0403409), while its gaps are usually too narrow, and its spin splittings have had only one test against measurement (Sakano et al., arXiv:1205.3005)."}, "notes": ["The bands, and so the gap, were made self-consistent with spin–orbit coupling, with no atom moved.", "Coordinates of k are in the reciprocal axes of the conventional cell.", "The remaining notes are on the crystal's structure and ground state.", "The gap in r²SCAN is typically 20 to 30% too narrow, by our tests."], "values": {"r²SCAN_gap_without_the_coupling_eV": 4.32, "r²SCAN_gap_with_the_coupling_eV": 4.32, "valence_top_at": "near k = (0.13, 0, 0.38)", "conduction_bottom_at": "Γ", "valence_spin_splitting_meV": 1, "conduction_spin_splitting_meV": 0, "conduction_spin_splitting_coefficient_α_eV_Å": "under 0.05"}, "structure": {"cell": {"a": 6.595, "b": 8.008, "c": 4.642, "beta": 104.28}, "sites": [["Li", "2a", 0, 0, 0], ["Al", "2a", 0, 0.3749, 0], ["As", "4c", 0.2142, 0.7175, 0.406], ["O", "2b", 0, 0.8115, 0.5], ["O", "4c", 0.1056, 0.1972, 0.2706], ["O", "4c", 0.1487, 0.5302, 0.2641], ["O", "4c", 0.2459, 0.3583, 0.8418]], "relaxed_in": "r²SCAN", "starting_structure": "a calculated one from the Materials Project"}, "ground_state": {"method": "r²SCAN", "program": "dft", "energy_above_hull_meV_per_atom": 0, "magnetic_order": "none"}, "notes_on_the_results": {"notes": ["Without the coupling, neither edge is a threefold level that lies clear of the other bands, so no split-off energy is given.", "Spins at the valence edge: the band's two branches lie 1.4 meV apart. The edge lies 0.182 Å⁻¹ from the zone-boundary point k = (0, 0, 0.5), where time reversal makes them meet, and 13 meV higher than the band there. That is more than the splitting, so the edge has been moved by something else, and no linear coefficient describes it.", "Spins at the conduction edge: the band's two branches lie within 1 meV of each other. Near Γ they have no splitting that is linear in k, or one with a coefficient under 0.05 eV Å."]}, "run_times": {"this_property": ["r²SCAN+SOC single point with band energies (11 atoms, 80 k-points, with a search for the band edges over many further k-points): 17 s on 16 vCPUs (AMD EPYC)."]}}